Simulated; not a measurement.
{"formula": "NaPb2NpBr8", "space_group": "P2/m", "property": "effective masses", "method": {"name": "r²SCAN+rVV10 without spin–orbit coupling or phonons, as the bare bands' conductivity masses, averaged over each edge's carriers at 300 K", "program": "The DFT code and BoltzTraP2 26.3.1"}, "notes": ["A carrier's mass is the harmonic mean over directions.", "The distance to the next band is the least at one k-point, among the states within 0.1 eV of the edge.", "A density-of-states mass is that of one band with both spins which would hold as many carriers.", "The moments are held in their order, which a real crystal may have lost at 300 K. Another order, even of nearly the same energy, can halve or double a heavy mass.", "Values are capped at 50 mₑ. A heavier mass is only rough, and the interpolation's noise can make it far too light.", "In reality an actinide's 5f bands are much changed by spin–orbit coupling and by correlation, which are left out, so the figures for any edge that is made of them are only a rough guide.", "Coordinates of k are in the reciprocal axes of the conventional cell.", "The remaining notes are on the crystal's structure and ground state.", "A partly filled 5f shell has several states in r²SCAN, and a calculation can end in one that is up to 0.1 eV per atom above the lowest, with another gap and another ranking of the magnetic orders.", "The ground state's moments on neptunium are the spins alone, without the orbital moments that spin–orbit coupling brings. The real moments on neptunium, and their order, may be quite different, or they may vanish.", "r²SCAN puts the filled 5f levels of neptunium too high and the empty ones too low, so the real gap may be much wider than r²SCAN's, as it was by 1.5 to 2 eV in our tests of three dioxides.", "With spin–orbit coupling a gap in r²SCAN+rVV10 is usually too narrow, so it needn't be nearer the real one than the gap without.", "r²SCAN+rVV10 can choose the wrong magnetic order, or give one to a crystal that really has none."], "caution": "Some of these results are doubtful; see the notes after them.", "structure": {"cell": {"a": 6.752, "b": 8.768, "c": 7.031, "beta": 90.34}, "sites": [["Na", "1a", 0, 0, 0], ["Pb", "2l", 0.5, 0.2401, 0.5], ["Np", "1b", 0, 0.5, 0], ["Br", "2m", 0.2449, 0, 0.6532], ["Br", "2n", 0.2342, 0.5, 0.6563], ["Br", "4o", 0.2486, 0.2556, 0.1416]], "relaxed_in": "r²SCAN+rVV10", "starting_structure": "a calculated one from the Alexandria database"}, "values": {"electron_mass_mₑ": "over 50", "electron_masses_by_direction_mₑ": {"at 11° from [101]": "over 50", "along b": "over 50", "at 9° from [10−1]": "over 50"}, "electron_density_of_states_mass_mₑ": 12, "effective_density_of_conduction_states_at_300_K_per_cm3": 1.1e+21, "conduction_bottom_at": "near k = (0.17, 0, −0.23)", "distance_to_the_next_conduction_band_of_its_spin_eV": 0.04, "distance_to_the_conduction_bottom_of_the_other_spin_eV": 0.45, "hole_mass_mₑ": 8.4, "hole_masses_by_direction_mₑ": {"at 9° from [101]": 3.1, "at 12° from [10−1]": 28, "along b": "over 50"}, "hole_density_of_states_mass_mₑ": 6.4, "effective_density_of_valence_states_at_300_K_per_cm3": 4.1e+20, "valence_top_at": "zone-boundary point k = (0.5, 0.5, 0)", "distance_to_the_next_valence_band_of_its_spin_eV": 0.06, "distance_to_the_valence_top_of_the_other_spin_eV": 1.31}, "ground_state": {"method": "r²SCAN+rVV10", "program": "dft", "energy_above_hull_meV_per_atom": 59, "magnetic_order": "ferromagnetic", "kind_of_order_is_decided_in_this_method": false}, "notes_on_the_results": {"notes": ["Electrons, whose edge lies at a point near k = (0.17, 0, −0.23): 61 mₑ at 11° from [101], 72 along b and 130 at 9° from [10−1], with a harmonic mean of 79. Their density-of-states mass, that of one band with both spins which would hold as many carriers as all their valleys do, is 12.1 mₑ. At the edge's own wavevector, the next band of its spin lies 0.10 eV higher. Among the states within 0.1 eV of the edge, that vertical distance falls to about 0.04 eV. The other spin's edge lies about 0.45 eV higher.", "Holes, whose edge lies at the zone-boundary point k = (0.5, 0.5, 0): 3.15 mₑ at 9° from [101], 27.9 at 12° from [10−1] and 280 along b, with a harmonic mean of 8.39. Their density-of-states mass, that of one band with both spins which would hold as many carriers as all their valleys do, is 6.39 mₑ. At the edge's own wavevector, the next band of its spin lies 0.16 eV lower. Among the states within 0.1 eV of the edge, that vertical distance falls to about 0.06 eV. The other spin's edge lies about 1.31 eV lower.", "HSE06 puts the conduction bottom at zone-boundary point k = (0, 0, 0.5), so the electrons' masses may differ from these.", "The gap of these bands, 1.86 eV, is well under HSE06's, 3.28, so their edges may be other states than the real ones, or have other shapes.", "The remaining notes are on the crystal's structure and ground state.", "The magnetic order is undecided, since the lowest states are too close to rank with confidence.", "The gap depends on the order: in r²SCAN+rVV10 and on the same k-points, another state, with opposed spins and no net moment, has a gap that is 0.07 eV wider.", "A run with spin–orbit coupling can settle in several states, so it was started both afresh and from the saved density of a run without the coupling. The start from the density gives the values with the coupling, since it ended 13 meV per Np atom below the fresh start, which had a gap of 1.28 eV. These starts can't rule out a still lower state. Each run that read the density was on the DFT code, and its time includes a repeat of the run that saved it."], "on_the_method": {"known_error": "We have no test on magnets or on bands as narrow as its electrons' and holes', whose masses depend strongly on the functional, and whose real carriers often hop as small polarons."}}, "run_times": {"this_property": ["r²SCAN+rVV10 single point with band energies, 6 runs (12 atoms, 108 k-points, spin-polarised): from 42 s (bands at 1 k-point) to 3.7 min (bands at 320 k-points) on 16 vCPUs, summing to 14 min.", "BoltzTraP2, band interpolation and Boltzmann transport (12 atoms, 9 bands, 255 irreducible k-points): 3 s on 4 vCPUs (AMD EPYC).", "Together these used 3.7 vCPU-hours."]}}